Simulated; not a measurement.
{"formula": "Sr2RhPt3In4", "space_group": "P-4m2", "property": "plasma frequency and Fermi velocity", "method": {"name": "r²SCAN", "program": "The DFT code and BoltzTraP2 26.3.1", "known_error": "In our tests on 28 metals, its plasma frequencies missed the measured ones by 13% in the median and were mostly too high, most of all in the magnets Fe and FeSn, at 1.7 and 2.6 times the measured."}, "notes": ["BoltzTraP2 interpolated the bands from 234 irreducible k-points. The sums over the Fermi surface are at 300 K, without spin–orbit coupling. The plasma frequency is Drude's, unscreened. All electrons are taken to have one mean free path λ, which isn't calculated. Correlations that make electrons heavier are left out."], "values": {"plasma_frequency_eV": 3.91, "rms_fermi_velocity_1e5_m_per_s": 5.72, "resistivity_times_mean_free_path_1e-16_ohm_m2": 19.6, "lowest_plasma_frequency_eV": 3.52, "highest_plasma_frequency_eV": 4.09, "resistivity_times_mean_free_path_along_best_axis_1e-16_ohm_m2": 17.1, "resistivity_times_mean_free_path_along_worst_axis_1e-16_ohm_m2": 27.4}, "structure": {"cell": {"a": 4.544, "c": 11.121}, "sites": [["Sr", "2g", 0, 0.5, 0.2404], ["Rh", "1a", 0, 0, 0], ["Pt", "1b", 0.5, 0.5, 0], ["Pt", "2g", 0, 0.5, 0.6358], ["In", "1c", 0.5, 0.5, 0.5], ["In", "1d", 0, 0, 0.5], ["In", "2g", 0, 0.5, 0.8752]], "relaxed_in": "r²SCAN", "starting_structure": "a calculated one from the Alexandria database"}, "ground_state": {"method": "r²SCAN", "program": "dft", "energy_above_hull_meV_per_atom": 29, "magnetic_order": "none"}, "notes_on_the_results": {"notes": ["The plasma frequency is 4.09 eV in the ab plane and 3.52 along c, with a root mean square of 3.91. On their own k-mesh, these sums have 0.41 states per eV and atom at the Fermi level.", "The resistivity times λ is 17.1 × 10⁻¹⁶ Ω m² in the ab plane and 27.4 along c, with a harmonic mean of 19.6."]}, "run_times": {"this_property": ["r²SCAN single point with band energies (10 atoms, 196 k-points, bands at 42 k-points): 35 s on 4 vCPUs (AMD EPYC).", "r²SCAN single point with band energies, 4 runs (10 atoms, 196 k-points): from 18 s (bands at 234 k-points) to 50 s (bands at 320 k-points) on 16 vCPUs, summing to 2.2 min.", "BoltzTraP2, band interpolation and Boltzmann transport, 3 runs (10 atoms, 11 bands): from 3 s (42 irreducible k-points) to 5 s (234 irreducible k-points) on 4 vCPUs (Intel Xeon), summing to 13 s.", "Together these used 38 vCPU-minutes."]}}